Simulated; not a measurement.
{"formula": "SrMgGa2Al2", "space_group": "P-3m1", "property": "electric field gradients and quadrupole couplings", "method": {"name": "r²SCAN", "program": "dft", "known_error": "In our tests on 74 crystals, 83 quadrupole couplings of various elements lay typically 10% from the measured ones, and within 25% four times in five, though small ones can be far off."}, "notes": ["The gradients are for atoms at rest. Vzz is the tensor's principal value of largest size. A coupling is the size of eQVzz/h, for the isotope's tabulated quadrupole moment Q (Stone, IAEA, INDC(NDS)-0833, 2021)."], "caution": "Some of these results are doubtful; see the notes after them.", "values": {"sites": {"Sr": {"Vzz_1e21_V_per_m2": -1.15, "asymmetry": 0.0, "isotope": "87Sr", "quadrupole_coupling_size_MHz": 8.45, "highest_NQR_line_MHz": 1.41}, "Mg": {"Vzz_1e21_V_per_m2": 0.03}, "Ga": {"Vzz_1e21_V_per_m2": 4.29, "asymmetry": 0.0, "isotope": "69Ga", "quadrupole_coupling_size_MHz": 17.7, "highest_NQR_line_MHz": 8.87}, "Al": {"Vzz_1e21_V_per_m2": 1.55, "asymmetry": 0.0, "Vzz_axis": "along c (towards a neighbouring Ga)", "isotope": "27Al", "quadrupole_coupling_size_MHz": 5.48, "highest_NQR_line_MHz": 1.64}}}, "structure": {"cell": {"a": 4.524, "c": 7.309}, "sites": [["Sr", "1a", 0, 0, 0], ["Mg", "1b", 0, 0, 0.5], ["Ga", "2d", "1/3", "2/3", 0.2923], ["Al", "2d", "1/3", "2/3", 0.6854]], "relaxed_in": "r²SCAN", "starting_structure": "a calculated one from the Alexandria database"}, "ground_state": {"method": "r²SCAN", "program": "dft", "energy_above_hull_meV_per_atom": 81, "magnetic_order": "none"}, "notes_on_the_results": {"notes": ["By Löwdin's projections, Al's p orbital along the axis of Vzz holds 0.68 electrons, and the two across it 0.77 each on average. These counts move charge from anions to cations, so they compare only between sites with like neighbours, and to about 0.03 electron. In our tests an imbalance of under 0.2 electron followed the gradient poorly.", "At Sr, Mg and Ga, a coarser mesh of k-points may change the gradient by up to a quarter, or by 0.04 × 10²¹ V/m² where it is small.", "At Mg the asymmetry comes out as 0.00, and 25Mg's coupling and highest NQR line as 0.148 and 0.044 MHz. Only Vzz is given as a value, and it shows only that the gradient is near zero, since in a metal so small a one may be mostly the k-mesh's noise."]}, "run_times": {"this_property": ["r²SCAN single point with electric field gradients (6 atoms, 3,564 k-points): 7 s on 16 vCPUs (AMD EPYC).", "r²SCAN single point with electric field gradients (6 atoms, 1,728 k-points): 14 s on 4 vCPUs (AMD EPYC).", "r²SCAN single point (6 atoms, 847 k-points): 11 s on 4 vCPUs (AMD EPYC).", "Together these used 3.5 vCPU-minutes."]}}